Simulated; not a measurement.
{"series": "Wet etching of Si(CH₂NH₂)(OH)₂–OSiH₃, with 3 further water molecules", "what_changes": "the etchant", "about": "These values are gathered from the members' own records, and the series may have further members that aren't given here. A pair of members is compared in the methods that have both. The methods disagree on it if two put it in opposite orders, each by more than any stated margin, and it's otherwise too close to tell if one is within that margin. Signs are counted likewise. A percentage is null where the mean size is within the margin. Agreement between methods doesn't show that they're right.", "quantities": [{"quantity": "the free-energy barrier at 25 °C, in kJ/mol, as the largest rise from the separate reactants, their complex or an intermediate", "methods_and_checks": ["Each cluster is a free molecule, whose name gives the bond that breaks after a dash, or as atoms 1 and 2 of its SMILES, and one step's rate isn't a film's etch rate. The functionals' values are def2-TZVPD single points by PySCF 2.15.1, in SMD water unless another continuum is named, on B3LYP-D4's structures, which a learned potential proposed, and with B3LYP-D4's vibrations. Any CCSD(T) is Psi4 1.11's DLPNO, with MP2's correction to the basis limit and ωB97M-V's solvation. The separate reactants are the cluster alone, and the etchant with its waters, each at 1 mol/L but for water, which is pure. Every method's barrier is along the path whose top is the lowest found by ωB97M-V, though it may start from a minimum beside that path, and every method's highest free energy is on that same path, which needn't be the lowest by the other methods. These calculations missed their check against measurements. ωB97M-V's barriers are 13 kJ/mol (17%) off on average for molecules in water, and order 49 of 53 clearly different pairs rightly, but its differences are about as far off as the measured ones are large. Against films' etch rates it's 27 kJ/mol (30%) off for Si, Ge and their compounds, and 44 (54%) too low for metals' oxides. It orders only 24 of 35 clear pairs of films rightly, and wrongly makes nitride faster than silica in dilute HF, and Ge slower than Si in H₂O₂.", {"for": ["OH⁻", "H₃O⁺ (hydrolysis)", "water, helped by H₃PO₄"], "about": "Water's own path also runs in such a bath, so a barrier above water's doesn't mean that this etchant slows the step."}, {"for": ["HF with H₃O⁺"], "about": "The etchant's parts start together, and the cost of bringing them together from a dilute bath is left out."}], "members": [{"member": "water", "note": "Associative.", "ωB97M-V": 51.2, "PBE0-D3(BJ)": 53.8, "r²SCAN-D4": 52.5, "LC-ωPBE-D3(BJ)": 53.6, "ωB97M-V in C-PCM": 52.0}, {"member": "OH⁻", "note": "Associative.", "ωB97M-V": 60.1, "PBE0-D3(BJ)": 64.4, "r²SCAN-D4": 60.9, "LC-ωPBE-D3(BJ)": 63.7, "ωB97M-V in C-PCM": 57.8}, {"member": "H₃O⁺ (hydrolysis)", "note": "Associative.", "ωB97M-V": 69.6, "PBE0-D3(BJ)": 69.4, "r²SCAN-D4": 63.9, "LC-ωPBE-D3(BJ)": 65.7, "ωB97M-V in C-PCM": 77.7}, {"member": "HF", "note": "Associative.", "ωB97M-V": 47.4, "PBE0-D3(BJ)": 52.8, "r²SCAN-D4": 48.2, "LC-ωPBE-D3(BJ)": 54.1, "ωB97M-V in C-PCM": 47.4}, {"member": "F⁻", "note": "Associative.", "ωB97M-V": 57.9, "PBE0-D3(BJ)": 56.6, "r²SCAN-D4": 49.4, "LC-ωPBE-D3(BJ)": 66.4, "ωB97M-V in C-PCM": 54.8}, {"member": "HF₂⁻", "note": "Associative.", "ωB97M-V": 48.9, "PBE0-D3(BJ)": 46.3, "r²SCAN-D4": 45.5, "LC-ωPBE-D3(BJ)": 50.0, "ωB97M-V in C-PCM": 43.3}, {"member": "HF with H₃O⁺", "note": "Associative. Its zero leaves out the coming together of HF and H₃O⁺ from a dilute bath, whose free energy is +21 kJ/mol by ωB97M-V at 1 mol/L, from three waters round each.", "ωB97M-V": 26.4, "PBE0-D3(BJ)": 27.5, "r²SCAN-D4": 21.7, "LC-ωPBE-D3(BJ)": 25.6, "ωB97M-V in C-PCM": 30.8}, {"member": "H₃PO₄", "note": "Associative.", "ωB97M-V": 49.8, "PBE0-D3(BJ)": 53.0, "r²SCAN-D4": 49.5, "LC-ωPBE-D3(BJ)": 43.5, "ωB97M-V in C-PCM": 51.6}, {"member": "water, helped by H₃PO₄", "note": "Associative.", "ωB97M-V": 50.4, "PBE0-D3(BJ)": 57.3, "r²SCAN-D4": 49.4, "LC-ωPBE-D3(BJ)": 48.0, "ωB97M-V in C-PCM": 51.9}], "agreement": {"margin": 4.0, "all methods": {"on_each_member's_sign": {"agree": 9, "disagree": 0}, "on_each_pair's_order": {"agree": 18, "disagree": 3, "too_close_to_tell": 15}}, "PBE0-D3(BJ) against ωB97M-V": {"on_each_member's_sign": {"agree": 9, "disagree": 0}, "on_each_pair's_order": {"agree": 21, "disagree": 0, "too_close_to_tell": 15}, "mean_difference": 2.16, "mean_absolute_difference_as_percent_of_the_mean_size": 6.0, "mean_absolute_difference_in_changes_between_members_as_percent_of_their_mean_size": 30.0}, "r²SCAN-D4 against ωB97M-V": {"on_each_member's_sign": {"agree": 9, "disagree": 0}, "on_each_pair's_order": {"agree": 19, "disagree": 0, "too_close_to_tell": 17}, "mean_difference": -2.3, "mean_absolute_difference_as_percent_of_the_mean_size": 5.7, "mean_absolute_difference_in_changes_between_members_as_percent_of_their_mean_size": 31.6}, "LC-ωPBE-D3(BJ) against ωB97M-V": {"on_each_member's_sign": {"agree": 9, "disagree": 0}, "on_each_pair's_order": {"agree": 23, "disagree": 0, "too_close_to_tell": 13}, "mean_difference": 0.989, "mean_absolute_difference_as_percent_of_the_mean_size": 7.7, "mean_absolute_difference_in_changes_between_members_as_percent_of_their_mean_size": 46.1}, "ωB97M-V in C-PCM against ωB97M-V": {"on_each_member's_sign": {"agree": 9, "disagree": 0}, "on_each_pair's_order": {"agree": 22, "disagree": 0, "too_close_to_tell": 14}, "mean_difference": 0.622, "mean_absolute_difference_as_percent_of_the_mean_size": 6.0, "mean_absolute_difference_in_changes_between_members_as_percent_of_their_mean_size": 37.8}}}, {"quantity": "the path's highest free energy above the separate reactants at 25 °C, in kJ/mol", "methods_and_checks": ["Each cluster is a free molecule, whose name gives the bond that breaks after a dash, or as atoms 1 and 2 of its SMILES, and one step's rate isn't a film's etch rate. The functionals' values are def2-TZVPD single points by PySCF 2.15.1, in SMD water unless another continuum is named, on B3LYP-D4's structures, which a learned potential proposed, and with B3LYP-D4's vibrations. Any CCSD(T) is Psi4 1.11's DLPNO, with MP2's correction to the basis limit and ωB97M-V's solvation. The separate reactants are the cluster alone, and the etchant with its waters, each at 1 mol/L but for water, which is pure. Every method's barrier is along the path whose top is the lowest found by ωB97M-V, though it may start from a minimum beside that path, and every method's highest free energy is on that same path, which needn't be the lowest by the other methods. These calculations missed their check against measurements. ωB97M-V's barriers are 13 kJ/mol (17%) off on average for molecules in water, and order 49 of 53 clearly different pairs rightly, but its differences are about as far off as the measured ones are large. Against films' etch rates it's 27 kJ/mol (30%) off for Si, Ge and their compounds, and 44 (54%) too low for metals' oxides. It orders only 24 of 35 clear pairs of films rightly, and wrongly makes nitride faster than silica in dilute HF, and Ge slower than Si in H₂O₂.", {"for": ["OH⁻", "H₃O⁺ (hydrolysis)", "water, helped by H₃PO₄"], "about": "Water's own path also runs in such a bath, so a barrier above water's doesn't mean that this etchant slows the step."}, {"for": ["HF with H₃O⁺"], "about": "The etchant's parts start together, and the cost of bringing them together from a dilute bath is left out."}], "members": [{"member": "water", "ωB97M-V": 50.2, "PBE0-D3(BJ)": 44.4, "r²SCAN-D4": 38.2, "LC-ωPBE-D3(BJ)": 49.3, "ωB97M-V in C-PCM": 52.0}, {"member": "OH⁻", "ωB97M-V": 42.2, "PBE0-D3(BJ)": 43.1, "r²SCAN-D4": 35.5, "LC-ωPBE-D3(BJ)": 48.7, "ωB97M-V in C-PCM": 38.4}, {"member": "H₃O⁺ (hydrolysis)", "ωB97M-V": 28.1, "PBE0-D3(BJ)": 22.7, "r²SCAN-D4": 17.0, "LC-ωPBE-D3(BJ)": 26.3, "ωB97M-V in C-PCM": 27.3}, {"member": "HF", "ωB97M-V": 14.8, "PBE0-D3(BJ)": 12.1, "r²SCAN-D4": 4.4, "LC-ωPBE-D3(BJ)": 18.2, "ωB97M-V in C-PCM": 16.9}, {"member": "F⁻", "ωB97M-V": 57.9, "PBE0-D3(BJ)": 56.6, "r²SCAN-D4": 45.9, "LC-ωPBE-D3(BJ)": 66.4, "ωB97M-V in C-PCM": 54.8}, {"member": "HF₂⁻", "ωB97M-V": 35.6, "PBE0-D3(BJ)": 28.3, "r²SCAN-D4": 17.3, "LC-ωPBE-D3(BJ)": 39.7, "ωB97M-V in C-PCM": 35.0}, {"member": "HF with H₃O⁺", "ωB97M-V": -24.8, "PBE0-D3(BJ)": -23.6, "r²SCAN-D4": -29.5, "LC-ωPBE-D3(BJ)": -23.8, "ωB97M-V in C-PCM": -25.6}, {"member": "H₃PO₄", "ωB97M-V": 11.9, "PBE0-D3(BJ)": 2.8, "r²SCAN-D4": -2.2, "LC-ωPBE-D3(BJ)": 3.4, "ωB97M-V in C-PCM": 10.7}, {"member": "water, helped by H₃PO₄", "ωB97M-V": 19.4, "PBE0-D3(BJ)": 16.3, "r²SCAN-D4": 8.2, "LC-ωPBE-D3(BJ)": 14.1, "ωB97M-V in C-PCM": 29.1}], "agreement": {"margin": 4.0, "all methods": {"on_each_member's_sign": {"agree": 8, "disagree": 0, "too_close_to_tell": 1}, "on_each_pair's_order": {"agree": 29, "disagree": 1, "too_close_to_tell": 6}}, "PBE0-D3(BJ) against ωB97M-V": {"on_each_member's_sign": {"agree": 8, "disagree": 0, "too_close_to_tell": 1}, "on_each_pair's_order": {"agree": 34, "disagree": 0, "too_close_to_tell": 2}, "mean_difference": -3.62, "mean_absolute_difference_as_percent_of_the_mean_size": 12.9, "mean_absolute_difference_in_changes_between_members_as_percent_of_their_mean_size": 15.0}, "r²SCAN-D4 against ωB97M-V": {"on_each_member's_sign": {"agree": 8, "disagree": 0, "too_close_to_tell": 1}, "on_each_pair's_order": {"agree": 32, "disagree": 0, "too_close_to_tell": 4}, "mean_difference": -11.2, "mean_absolute_difference_as_percent_of_the_mean_size": 35.3, "mean_absolute_difference_in_changes_between_members_as_percent_of_their_mean_size": 15.6}, "LC-ωPBE-D3(BJ) against ωB97M-V": {"on_each_member's_sign": {"agree": 8, "disagree": 0, "too_close_to_tell": 1}, "on_each_pair's_order": {"agree": 33, "disagree": 1, "too_close_to_tell": 2}, "mean_difference": 0.778, "mean_absolute_difference_as_percent_of_the_mean_size": 14.0, "mean_absolute_difference_in_changes_between_members_as_percent_of_their_mean_size": 23.1}, "ωB97M-V in C-PCM against ωB97M-V": {"on_each_member's_sign": {"agree": 9, "disagree": 0}, "on_each_pair's_order": {"agree": 32, "disagree": 0, "too_close_to_tell": 4}, "mean_difference": 0.367, "mean_absolute_difference_as_percent_of_the_mean_size": 8.4, "mean_absolute_difference_in_changes_between_members_as_percent_of_their_mean_size": 14.7}}}, {"quantity": "the free energy of the whole reaction with the neutral reagent, between separate molecules with no explicit water at 25 °C, in kJ/mol", "methods_and_checks": ["Each cluster is a free molecule, whose name gives the bond that breaks after a dash, or as atoms 1 and 2 of its SMILES, and one step's rate isn't a film's etch rate. The functionals' values are def2-TZVPD single points by PySCF 2.15.1, in SMD water unless another continuum is named, on B3LYP-D4's structures, which a learned potential proposed, and with B3LYP-D4's vibrations. Any CCSD(T) is Psi4 1.11's DLPNO, with MP2's correction to the basis limit and ωB97M-V's solvation. The separate reactants are the cluster alone, and the etchant with its waters, each at 1 mol/L but for water, which is pure.", "Against eight measured equilibria, ωB97M-V's net reactions are 28 kJ/mol (109%) too favourable for the four in which HF replaces a borate's OH, and 6 (47%) off on average for the rest.", {"for": ["HF"], "about": "Against the NBS tables (Wagman et al., J. Phys. Chem. Ref. Data 11, Suppl. 2, 1982), ωB97M-V in SMD hydrates a lone HF 14 kJ/mol (43%) too weakly, and a water 4 kJ/mol (16%) too strongly, which by itself makes the side with HF too high."}], "members": [{"member": "water", "ωB97M-V": 6.6, "PBE0-D3(BJ)": 6.8, "r²SCAN-D4": 5.5, "LC-ωPBE-D3(BJ)": 8.6, "CCSD(T)": 8.3, "ωB97M-V in C-PCM": 7.7}, {"member": "HF", "ωB97M-V": -30.9, "PBE0-D3(BJ)": -29.4, "r²SCAN-D4": -33.8, "LC-ωPBE-D3(BJ)": -28.0, "CCSD(T)": -29.2, "ωB97M-V in C-PCM": -27.1}, {"member": "H₃PO₄", "note": "The form of NC[Si](O)(O)OP(=O)(O)O that is used has NH₃(C) and O(P) in place of the named form's NH₂(C) and OH(P), since none was found that is clearly lower by ωB97M-V.", "ωB97M-V": -52.0, "PBE0-D3(BJ)": -57.8, "r²SCAN-D4": -57.5, "LC-ωPBE-D3(BJ)": -58.4, "CCSD(T)": -52.9, "ωB97M-V in C-PCM": -40.4}], "agreement": {"margin": 4.0, "all methods": {"on_each_member's_sign": {"agree": 3, "disagree": 0}, "on_each_pair's_order": {"agree": 3, "disagree": 0}}, "PBE0-D3(BJ) against ωB97M-V": {"on_each_member's_sign": {"agree": 3, "disagree": 0}, "on_each_pair's_order": {"agree": 3, "disagree": 0}, "mean_difference": -1.37, "mean_absolute_difference_as_percent_of_the_mean_size": 8.4, "mean_absolute_difference_in_changes_between_members_as_percent_of_their_mean_size": 12.5}, "r²SCAN-D4 against ωB97M-V": {"on_each_member's_sign": {"agree": 3, "disagree": 0}, "on_each_pair's_order": {"agree": 3, "disagree": 0}, "mean_difference": -3.17, "mean_absolute_difference_as_percent_of_the_mean_size": 10.6, "mean_absolute_difference_in_changes_between_members_as_percent_of_their_mean_size": 7.5}, "LC-ωPBE-D3(BJ) against ωB97M-V": {"on_each_member's_sign": {"agree": 3, "disagree": 0}, "on_each_pair's_order": {"agree": 3, "disagree": 0}, "mean_difference": -0.5, "mean_absolute_difference_as_percent_of_the_mean_size": 12.6, "mean_absolute_difference_in_changes_between_members_as_percent_of_their_mean_size": 15.9}, "CCSD(T) against ωB97M-V": {"on_each_member's_sign": {"agree": 3, "disagree": 0}, "on_each_pair's_order": {"agree": 3, "disagree": 0}, "mean_difference": 0.833, "mean_absolute_difference_as_percent_of_the_mean_size": 4.8, "mean_absolute_difference_in_changes_between_members_as_percent_of_their_mean_size": 4.4}, "ωB97M-V in C-PCM against ωB97M-V": {"on_each_member's_sign": {"agree": 3, "disagree": 0}, "on_each_pair's_order": {"agree": 3, "disagree": 0}, "mean_difference": 5.5, "mean_absolute_difference_as_percent_of_the_mean_size": 18.4, "mean_absolute_difference_in_changes_between_members_as_percent_of_their_mean_size": 17.9}}}]}